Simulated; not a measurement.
{"formula": "Hf4NbIr3", "space_group": "I4/mmm", "property": "plasma frequency and Fermi velocity", "method": {"name": "r²SCAN", "program": "The DFT code and BoltzTraP2 26.3.1", "known_error": "In our tests on 28 metals, its plasma frequencies missed the measured ones by 13% in the median and were mostly too high, most of all in the magnets Fe and FeSn, at 1.7 and 2.6 times the measured."}, "notes": ["BoltzTraP2 interpolated the bands from 338 irreducible k-points. The sums over the Fermi surface are at 300 K, without spin–orbit coupling. The plasma frequency is Drude's, unscreened. All electrons are taken to have one mean free path λ, which isn't calculated. Correlations that make electrons heavier are left out."], "values": {"plasma_frequency_eV": 3.14, "rms_fermi_velocity_1e5_m_per_s": 3.96, "resistivity_times_mean_free_path_1e-16_ohm_m2": 22.6, "lowest_plasma_frequency_eV": 2.57, "highest_plasma_frequency_eV": 3.39, "resistivity_times_mean_free_path_along_best_axis_1e-16_ohm_m2": 18.6, "resistivity_times_mean_free_path_along_worst_axis_1e-16_ohm_m2": 39.1}, "structure": {"cell": {"a": 4.668, "c": 12.96}, "sites": [["Hf", "8g", 0, 0.5, 0.1253], ["Nb", "2a", 0, 0, 0], ["Ir", "2b", 0, 0, 0.5], ["Ir", "4e", 0, 0, 0.2522]], "relaxed_in": "r²SCAN", "starting_structure": "a calculated one from the Alexandria database"}, "ground_state": {"method": "r²SCAN", "program": "dft", "energy_above_hull_meV_per_atom": 40, "magnetic_order": "none"}, "notes_on_the_results": {"notes": ["The plasma frequency is 3.39 eV in the ab plane and 2.57 along c, with a root mean square of 3.14. On their own k-mesh, these sums have 0.42 states per eV and atom at the Fermi level.", "The resistivity times λ is 18.6 × 10⁻¹⁶ Ω m² in the ab plane and 39.1 along c, with a harmonic mean of 22.6."]}, "run_times": {"this_property": ["r²SCAN single point with band energies, 2 runs (8 atoms, 288 k-points): 14 s (bands at 60 k-points) and 25 s (bands at 153 k-points) on 4 vCPUs (AMD EPYC).", "r²SCAN single point with band energies, 3 runs (8 atoms, 288 k-points): from 13 s (bands at 338 k-points) to 21 s (bands at 320 k-points) on 16 vCPUs (AMD EPYC), summing to 47 s.", "BoltzTraP2, band interpolation and Boltzmann transport, 3 runs (8 atoms): from 4 s (8 bands, 60 irreducible k-points) to 6 s (7 bands, 338 irreducible k-points) on 4 vCPUs (AMD EPYC), summing to 15 s.", "Together these used 16 vCPU-minutes."]}}